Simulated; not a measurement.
{"formula": "V2WMn", "space_group": "F-43m", "property": "orbital make-up of the electronic states", "method": {"name": "r²SCAN, with Löwdin's projections of the states", "program": "our DFT code", "known_error": "In our tests on 61 crystals, our DFT code and VASP agreed within 0.05 eV on a centre and 1 point on a share nine times in ten, but another choice of orbitals often changes a share by 10 to 60% of itself, and typically moves a centre by 0.1 eV, or by 0.3 for an early metal's d and 0.7 for a metal's p."}, "notes": ["Our DFT code projects the states on free atoms' orbitals, made orthogonal by Löwdin's method, and our own script averages over energy, so counts and shares are approximate.", "A shell's centre is the mean energy of the middle 80% of its filled states, over all its element's atoms, and its marks are the means around their 10% and 90% points. Its count includes its share of the bonds, so a formally empty shell has one too.", "Energies are from the Fermi level, and states are counted down to −12 eV, or −17 for V 3d and W 5d. A shell may have gaps between its marks, so its centre is a mean and needn't be a level. Weight in a distant band can pull a mark far out, and the centre too.", "Densities of states are of both spins, and are converged to about 5%, except beside narrow peaks and in dips. Those at the Fermi level are averaged over about 0.1 eV, so beside a steep edge they take in its tail.", "The rest of the states lies in shells that aren't named, such as most elements' outer s, or in no orbital, as between the atoms. Most metals' empty p shells aren't projected on, so their neighbours' counts and shares take in part of that weight.", "These states are calculated without spin–orbit coupling, which would split W 5d.", "The remaining notes are on the crystal's structure and ground state.", "r²SCAN can give a metal moments that are too large, or that the real one lacks, and can choose the wrong order."], "structure": {"cell": {"a": 5.975}, "sites": [["V", "4a", 0, 0, 0], ["V", "4c", 0.25, 0.25, 0.25], ["W", "4b", 0.5, 0.5, 0.5], ["Mn", "4d", 0.75, 0.75, 0.75]], "relaxed_in": "r²SCAN", "starting_structure": "a calculated one from the Open Quantum Materials Database"}, "values": {"filled_shells": {"V 3d": {"electrons_per_atom": 4.0, "centre_eV": -1.58, "lower_mark_eV": -3.7, "upper_mark_eV": -0.3}, "W 5d": {"electrons_per_atom": 5.1, "centre_eV": -2.51, "lower_mark_eV": -4.0, "upper_mark_eV": -0.8}, "Mn 3d": {"electrons_per_atom": 5.9, "centre_eV": -2.09, "lower_mark_eV": -3.6, "upper_mark_eV": -0.6}}, "states_at_the_fermi_level_per_eV_per_atom": 0.56, "mean_states_per_eV_per_atom_in_ranges_from_the_fermi_level": {"−1.5 to 0 eV": 1.39, "−0.3 to 0 eV": 0.99, "0 to 0.3 eV": 0.38, "0 to 1.5 eV": 0.75}, "shares_at_the_fermi_level_percent": {"V 3d": 54, "Mn 3d": 15, "W 5d": 14, "the rest": 17}, "states_at_the_fermi_level_per_eV_per_atom_of_its_element": {"V 3d": 0.6, "W 5d": 0.32, "Mn 3d": 0.35}}, "ground_state": {"method": "r²SCAN", "program": "our DFT code", "energy_above_hull_meV_per_atom": 119, "magnetic_order": "ferrimagnetic"}, "notes_on_the_results": {"notes": ["Within 1.5 eV of the Fermi level the density of states, per eV and atom and averaged over about 0.1 eV, is highest (1.74) at −0.75 eV. It stays above half of that from −2.73 to −0.08 eV, which reaches beyond those 1.5 eV. Within 1.5 eV of the Fermi level it is lowest (0.28) at +0.35 eV.", "The remaining notes are on the crystal's structure and ground state.", "Another structure of this formula, one built by analogy with a form of V₂CrMn, in space group Fm-3m, lies 46 meV per atom below the crystal."]}, "run_times": {"this_property": ["Our DFT code, r²SCAN single point with density of states (4 atoms, 10×10×10 k-mesh, 19×19×19 k-mesh for the density of states, spin-polarised): 82 s on 4 vCPUs (Intel Xeon)."]}}